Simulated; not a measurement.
{"material": "amorphous SiO₂/largely crystalline HfO₂ with an oxide layer of P, at 10.9×10¹⁴ cations/cm²", "family": "thinner and thicker dipole layers between amorphous silica and largely crystalline hafnia", "design": {"dopant": "P", "codopant": null, "share": 50, "cations": 12}, "added_cations_1e14_per_cm2": {"P": 10.88}, "method": "Learned potentials made this structure. NEP89 quenched the two films, and PET-MAD relaxed them, and then, with every mass set to 25 u, melted the middle of the stack at 5000 K, held it at 3200 K for 4.5 ps, cooled it to 1400 K in 9 ps and then to 100 K, and relaxed it. r²SCAN at 500 eV (PAW, Γ point, dipole correction) then relaxed it for up to 12 steps, towards 0.12 eV/Å. Atoms tagged 0 stayed where the potentials put them, and those tagged 2 moved as one body. The undoped stacks' and crystalline oxides' values were calculated beforehand in the DFT code, with the same PAW files. A threshold shift is the vacuum step of a blank, which is the same stack with a layer of HfO₂, less this stack's. In trials with P alone, at eight cations a cell, no chain of bonds joined the silica to the hafnia in 3 of 16 cells. The shift of such a cell is that of two separate faces with the oxide between them, and not of a bonded gate stack. The blank's layer has as many cations as this one. What HSE06 adds to the blank is taken from a blank with eight. No cell was tested for whether bonds still join the silica to the hafnia.", "check_against_measurements": "At this dose the method failed its check. With La, Al and Y, mean shifts from the blank were 0.37 V off, where predicting no shift gives 0.29, though the three came out in the measured order. From the stack with no layer, which wasn't the check's zero, they were 0.20 V off. The measured values were interpolated or scaled from other doses, and the other elements and quantities are unchecked at this one. No measured shift was compared for P.", "limits": "There is no silicon channel, gate metal or fixed charge, and the layer was put at the interface by hand. The potentials have no explicit long-range electrostatics. PET-MAD's energies favour large dipoles more than r²SCAN's do, so it probably exaggerates differences between layers. The slab's free faces can set its gap. The melt's height is fixed by an assumed volume for each oxide, which the added thickness mostly repeats.", "note": "This is one small glass. Its step scatters from glass to glass by 0.6 to 1.2 V, depending on the layer, so only the mean of many is a prediction. A state's shares are as the DFT code divides it among the atoms, and another division would give other shares.", "zero_of_the_shifts": "The blank only adds HfO₂ to HfO₂, which should shift nothing, yet its vacuum step lies 0.41 ± 0.05 V from that of the stack with no layer, for an unknown cause. So the zero of these shifts is unsure by about that much, and those from the blank were mostly more negative than the measured ones.", "threshold_shift_of_all_cells_V": {"mean": -1.039, "standard_error": 0.156, "cells": 119, "mean_from_the_stack_with_no_layer": -0.634}, "r2SCAN": {"vacuum_step_hafnia_less_silica_eV": 1.306, "slab_gap_eV": 2.394, "highest_filled_state_shares": {"Si": 0.0, "O": 0.94, "Hf": 0.02, "P": 0.04}, "lowest_empty_state_shares": {"Si": 0.3, "O": 0.68, "Hf": 0.0, "P": 0.02}, "threshold_shift_V": -3.556, "largest_force_left_eV_per_angstrom": 0.231, "dopants": {"P": {"effective_coordination_number": 3.82, "oxygen_bond_angstrom": 1.535, "share_of_its_oxygens_on_Si": 0.18, "share_of_its_oxygens_on_Hf": 0.64}}, "Si_O_Si_bridges": 44, "oxygens_on_one_Si": 8, "O_O_bonds": 0}, "structure_from_the_learned_potentials": {"cell_angstrom": [10.5, 10.5, 32.0], "elements": "Si O O O O Si Si O O O Si O Si O O Si Si O Si Si O O O O O O O Si O O Si O O O O O O O Si O Si Si O O Si O Si O O O O Si O O O O Si O O O Si O O Si O O Si O O Si Si Si O Hf Hf O O O O O O O O Hf O Hf O O O O O Hf O Hf O Hf O O O O O Hf Hf O O Hf Hf O O O O O Hf Hf O O O O Hf Hf O O O O Hf Hf O O O O Hf Hf O O Hf Hf O Hf Hf O O O Hf O O O O O O P P P O O P O O O P P O O O P O P P O O O O O O O O O P O O O O O O P O P", "tags": "000001011011011100101010101100101100001101100101011011011110000110100100221222121111112221212121122121112212111222111122122112111222222112212211111111111111111111111111111111111111111111", "positions_angstrom": [[2.89, 8.423, 5.669], [7.888, 6.806, 6.018], [8.286, 2.009, 6.996], [9.665, 8.575, 5.521], [4.387, 8.602, 5.094], [8.735, 8.879, 13.362], [6.776, 9.222, 8.551], [4.06, 3.296, 9.67], [2.207, 4.753, 10.64], [8.072, 8.752, 7.687], [0.83, 10.21, 12.336], [8.496, 7.002, 10.43], [1.938, 3.24, 6.736], [7.151, 0.142, 9.475], [8.343, 6.084, 15.88], [8.758, 5.544, 9.82], [1.843, 8.073, 8.21], [3.144, 2.26, 6.257], [6.444, 3.984, 11.414], [1.388, 6.0, 6.211], [6.268, 2.434, 10.484], [4.971, 0.527, 5.504], [1.426, 1.059, 12.955], [1.742, 9.541, 5.312], [10.082, 4.914, 10.484], [8.966, 5.626, 8.206], [7.51, 4.691, 10.462], [0.874, 5.178, 11.406], [0.643, 9.047, 7.669], [0.4, 2.81, 6.432], [10.483, 1.438, 10.072], [2.182, 4.626, 5.974], [2.54, 2.467, 14.628], [1.063, 6.718, 11.797], [7.006, 9.18, 5.259], [5.868, 2.868, 5.948], [1.496, 6.551, 7.743], [10.315, 5.756, 5.914], [2.24, 7.758, 11.339], [6.367, 8.264, 9.777], [8.16, 8.385, 6.093], [7.553, 1.236, 10.589], [8.95, 1.996, 10.386], [10.125, 0.452, 6.042], [8.85, 5.644, 6.582], [3.834, 0.5, 13.624], [0.329, 9.528, 6.131], [2.094, 8.141, 9.772], [4.987, 1.571, 8.008], [1.277, 2.335, 10.41], [3.697, 7.113, 11.565], [9.874, 1.693, 7.013], [0.151, 0.055, 10.878], [7.974, 8.969, 11.922], [2.157, 7.042, 5.234], [6.274, 7.054, 12.112], [7.248, 7.803, 11.08], [3.275, 2.599, 12.199], [1.98, 9.098, 12.167], [5.635, 9.435, 7.424], [4.702, 1.822, 6.415], [6.578, 3.609, 8.31], [3.113, 8.473, 7.286], [4.84, 6.333, 12.387], [10.136, 9.647, 13.266], [1.97, 3.516, 8.321], [2.43, 3.363, 9.866], [10.328, 1.296, 8.498], [8.047, 4.34, 6.118], [5.393, 2.737, 9.033], [7.188, 3.207, 6.84], [5.518, 9.542, 5.811], [3.545, 2.187, 25.078], [0.044, 0.717, 26.471], [0.003, 8.991, 22.27], [7.04, 2.187, 25.083], [5.29, 4.674, 26.848], [5.296, 7.115, 26.899], [1.804, 8.914, 23.269], [5.296, 9.924, 26.844], [7.1, 4.546, 20.719], [1.502, 3.514, 23.109], [8.8, 8.64, 23.292], [3.558, 9.575, 22.571], [1.144, 4.737, 21.093], [10.453, 5.26, 22.832], [0.042, 4.715, 24.891], [0.039, 7.438, 25.086], [0.05, 9.966, 24.887], [8.393, 6.088, 22.906], [1.797, 9.921, 26.842], [1.685, 6.708, 16.808], [3.542, 4.715, 24.893], [4.055, 7.57, 19.442], [0.043, 2.189, 25.085], [3.596, 6.199, 23.014], [0.073, 6.381, 17.937], [3.543, 7.436, 25.089], [8.791, 4.674, 26.847], [1.371, 8.635, 16.701], [7.047, 7.434, 25.08], [7.149, 4.502, 22.716], [6.892, 6.411, 17.437], [10.425, 7.033, 21.719], [1.797, 1.863, 26.895], [3.546, 0.717, 26.47], [0.58, 6.382, 19.801], [8.789, 7.119, 26.906], [5.737, 6.018, 22.903], [2.963, 5.294, 15.732], [7.75, 4.748, 18.302], [3.549, 9.961, 24.888], [7.043, 5.968, 26.475], [8.791, 3.304, 25.374], [5.677, 2.952, 23.03], [9.754, 0.13, 21.476], [8.653, 2.836, 19.775], [7.221, 8.34, 21.052], [7.042, 0.719, 26.474], [8.792, 8.554, 25.371], [8.904, 3.624, 23.166], [1.79, 4.671, 26.847], [8.797, 9.927, 26.839], [0.813, 0.982, 15.75], [0.108, 10.033, 16.94], [1.792, 8.552, 25.371], [0.766, 8.52, 20.064], [1.714, 6.158, 23.386], [5.206, 8.568, 23.284], [5.291, 1.867, 26.901], [5.292, 3.306, 25.373], [5.296, 8.552, 25.372], [1.787, 7.113, 26.901], [7.043, 9.964, 24.89], [0.038, 5.967, 26.477], [7.078, 7.631, 22.849], [3.627, 7.662, 21.457], [1.794, 3.305, 25.371], [3.54, 5.966, 26.478], [0.852, 0.104, 18.774], [8.791, 1.867, 26.9], [7.044, 4.712, 24.892], [8.212, 1.123, 20.779], [2.434, 6.511, 18.823], [4.406, 6.311, 13.925], [9.15, 4.899, 13.92], [1.727, 3.023, 17.015], [5.549, 5.718, 16.013], [7.192, 0.932, 22.562], [7.072, 8.822, 19.594], [2.945, 1.601, 13.255], [9.367, 6.304, 14.839], [0.198, 3.286, 15.036], [2.428, 2.488, 20.904], [5.851, 1.633, 22.18], [9.426, 8.526, 15.967], [4.619, 0.77, 22.445], [6.988, 3.403, 12.81], [7.767, 2.146, 13.337], [4.183, 6.194, 15.525], [9.314, 2.61, 13.021], [0.725, 4.2, 12.738], [5.386, 6.392, 18.684], [1.725, 9.713, 19.681], [8.464, 10.478, 16.806], [10.144, 3.749, 13.72], [2.2, 3.681, 21.703], [6.886, 8.374, 16.446], [3.732, 7.496, 16.173], [2.963, 9.242, 18.935], [7.771, 9.557, 14.472], [8.956, 7.274, 13.671], [5.147, 4.845, 11.722], [7.754, 10.194, 19.483], [9.392, 5.196, 20.146], [7.505, 1.045, 12.229], [8.227, 4.326, 19.689], [7.554, 1.8, 14.714], [2.171, 10.232, 21.061], [6.132, 1.922, 20.715], [5.583, 8.997, 19.344], [7.797, 7.784, 18.748], [0.336, 6.31, 15.126], [8.041, 9.236, 16.02], [3.482, 4.579, 21.91], [1.464, 2.38, 15.745]]}, "structure_after_r2SCAN": {"cell_angstrom": [10.5, 10.5, 32.0], "elements": "Si O O O O Si Si O O O Si O Si O O Si Si O Si Si O O O O O O O Si O O Si O O O O O O O Si O Si Si O O Si O Si O O O O Si O O O O Si O O O Si O O Si O O Si O O Si Si Si O Hf Hf O O O O O O O O Hf O Hf O O O O O Hf O Hf O Hf O O O O O Hf Hf O O Hf Hf O O O O O Hf Hf O O O O Hf Hf O O O O Hf Hf O O O O Hf Hf O O Hf Hf O Hf Hf O O O Hf O O O O O O P P P O O P O O O P P O O O P O P P O O O O O O O O O P O O O O O O P O P", "tags": "000001011011011100101010101100101100001101100101011011011110000110100100221222121111112221212121122121112212111222111122122112111222222112212211111111111111111111111111111111111111111111", "positions_angstrom": [[2.89, 8.423, 5.669], [7.888, 6.806, 6.018], [8.286, 2.009, 6.996], [9.665, 8.575, 5.521], [4.387, 8.602, 5.094], [8.837, 8.94, 13.3], [6.776, 9.222, 8.551], [4.099, 3.565, 9.474], [2.173, 4.921, 10.478], [8.072, 8.752, 7.687], [0.886, 10.245, 12.18], [8.517, 7.08, 10.364], [1.938, 3.24, 6.736], [7.106, 0.154, 9.475], [8.535, 6.22, 15.817], [8.732, 5.597, 9.81], [1.843, 8.073, 8.21], [3.144, 2.26, 6.257], [6.441, 4.027, 11.385], [1.388, 6.0, 6.211], [6.205, 2.47, 10.488], [4.971, 0.527, 5.504], [1.564, 1.121, 12.662], [1.742, 9.541, 5.312], [10.02, 4.989, 10.529], [8.966, 5.626, 8.206], [7.448, 4.771, 10.4], [0.881, 5.268, 11.328], [0.643, 9.047, 7.669], [0.4, 2.81, 6.432], [10.399, 1.548, 10.052], [2.182, 4.626, 5.974], [2.746, 2.615, 14.097], [1.082, 6.797, 11.774], [7.006, 9.18, 5.259], [5.868, 2.868, 5.948], [1.496, 6.551, 7.743], [10.315, 5.756, 5.914], [2.299, 7.779, 11.316], [6.359, 8.274, 9.772], [8.16, 8.385, 6.093], [7.486, 1.261, 10.585], [8.849, 2.054, 10.316], [10.125, 0.452, 6.042], [8.85, 5.644, 6.582], [4.139, 0.867, 12.834], [0.329, 9.528, 6.131], [2.135, 8.158, 9.752], [4.987, 1.571, 8.008], [1.039, 2.587, 10.372], [3.755, 7.145, 11.538], [9.874, 1.693, 7.013], [0.148, 0.121, 10.776], [8.024, 9.028, 11.88], [2.157, 7.042, 5.234], [6.345, 7.058, 12.075], [7.285, 7.856, 11.061], [3.114, 2.755, 11.548], [2.064, 9.164, 12.08], [5.635, 9.435, 7.424], [4.702, 1.822, 6.415], [6.578, 3.609, 8.31], [3.113, 8.473, 7.286], [4.902, 6.381, 12.378], [10.229, 9.742, 13.163], [1.97, 3.516, 8.321], [2.46, 3.404, 9.954], [10.328, 1.296, 8.498], [8.047, 4.34, 6.118], [5.364, 2.788, 8.999], [7.188, 3.207, 6.84], [5.518, 9.542, 5.811], [3.784, 2.401, 24.95], [0.283, 0.931, 26.344], [0.221, 9.192, 22.174], [7.279, 2.4, 24.955], [5.528, 4.888, 26.72], [5.534, 7.329, 26.771], [2.044, 9.132, 23.118], [5.535, 10.138, 26.716], [7.364, 4.637, 20.593], [1.734, 3.726, 22.969], [9.031, 8.837, 23.155], [3.8, 9.779, 22.438], [1.371, 4.955, 20.957], [10.694, 5.465, 22.732], [0.28, 4.929, 24.763], [0.278, 7.652, 24.958], [0.288, 10.18, 24.759], [8.625, 6.291, 22.733], [2.036, 10.135, 26.714], [1.889, 6.85, 16.732], [3.78, 4.929, 24.765], [4.265, 7.723, 19.336], [0.281, 2.403, 24.957], [3.838, 6.394, 22.93], [0.274, 6.554, 17.793], [3.781, 7.65, 24.961], [9.029, 4.888, 26.719], [1.604, 8.775, 16.472], [7.285, 7.648, 24.952], [7.396, 4.693, 22.599], [7.085, 6.523, 17.418], [10.662, 7.246, 21.581], [2.035, 2.076, 26.767], [3.784, 0.93, 26.342], [0.774, 6.566, 19.697], [9.027, 7.333, 26.778], [5.976, 6.202, 22.773], [3.164, 5.411, 15.724], [7.957, 4.853, 18.167], [3.787, 10.175, 24.76], [7.282, 6.182, 26.347], [9.03, 3.518, 25.246], [5.924, 3.138, 22.845], [9.979, 0.283, 21.279], [8.933, 2.967, 19.583], [7.359, 8.591, 20.958], [7.28, 0.933, 26.346], [9.031, 8.768, 25.243], [9.154, 3.834, 23.042], [2.029, 4.885, 26.719], [9.035, 10.141, 26.711], [1.193, 1.004, 15.378], [0.402, 10.189, 16.74], [2.03, 8.766, 25.243], [0.987, 8.715, 19.873], [1.948, 6.383, 23.267], [5.411, 8.747, 23.152], [5.529, 2.081, 26.773], [5.53, 3.52, 25.245], [5.534, 8.766, 25.244], [2.025, 7.327, 26.773], [7.282, 10.178, 24.762], [0.276, 6.181, 26.349], [7.3, 7.825, 22.746], [3.863, 7.851, 21.313], [2.032, 3.518, 25.243], [3.778, 6.18, 26.35], [1.122, 0.262, 18.538], [9.029, 2.081, 26.772], [7.282, 4.926, 24.764], [8.443, 1.271, 20.603], [2.627, 6.668, 18.701], [4.516, 6.43, 13.907], [9.294, 4.952, 13.907], [2.299, 2.968, 16.61], [5.765, 5.801, 15.927], [7.444, 1.131, 22.389], [7.276, 8.974, 19.475], [3.006, 1.777, 12.731], [9.555, 6.418, 14.781], [0.445, 3.306, 14.899], [2.66, 2.717, 20.758], [6.101, 1.828, 21.995], [9.649, 8.634, 15.814], [4.88, 0.95, 22.272], [7.096, 3.48, 12.741], [7.849, 2.226, 13.31], [4.392, 6.3, 15.524], [9.411, 2.661, 12.984], [0.824, 4.258, 12.641], [5.568, 6.475, 18.613], [1.972, 9.869, 19.497], [8.766, 10.632, 16.649], [10.265, 3.812, 13.649], [2.433, 3.901, 21.571], [7.135, 8.533, 16.438], [3.996, 7.618, 16.158], [3.18, 9.358, 18.726], [7.91, 9.652, 14.406], [9.103, 7.336, 13.568], [5.141, 4.855, 11.769], [7.978, 10.327, 19.304], [9.619, 5.352, 19.965], [7.54, 1.108, 12.228], [8.472, 4.444, 19.551], [7.626, 1.934, 14.696], [2.451, 10.422, 20.84], [6.362, 2.074, 20.519], [5.8, 9.119, 19.136], [8.014, 7.864, 18.721], [0.531, 6.4, 14.992], [8.279, 9.363, 15.95], [3.704, 4.805, 21.78], [1.805, 2.406, 15.381]]}, "run_times": ["melt and quench of 2 cells with the learned potential PET-MAD, 64 runs (186 atoms): 3,452 to 8,199 s each on 4 vCPUs (AMD EPYC, Intel Xeon).", "r²SCAN relaxation, 126 runs (186 atoms): 158 to 898 s each on 16 vCPUs (AMD EPYC, Intel Xeon).", "HSE06 single point, 4 runs (186 atoms): 742 to 1,096 s each on 16 vCPUs (AMD EPYC)."]}